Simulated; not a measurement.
{"formula": "NiO", "space_group": "Fm-3m", "property": "the elastic constants, and the bulk, shear and Young's moduli", "method": {"name": "small strains, starting from the crystal as relaxed in vdW-DF2", "program": "VASP 6.6.1", "run_in": "vdW-DF2", "as_run": ["VASP strained the relaxed crystal, in vdW-DF2."], "in_general": "The cell is strained slightly along each independent direction, its atoms are relaxed, and the elastic constants are read from the stresses, in the ground state's own method and magnetic order. The moduli are Hill's means for a dense polycrystal at 0 K. They say how a perfect crystal gives at first, and nothing of when it yields or breaks. Our DFT code, VASP or ABINIT gives the forces and stresses, and our own scripts fit the constants to them. Outside our DFT code they also relax the atoms, and they correct VASP's stress for its cutoff."}, "notes": ["VASP strained the relaxed crystal, in vdW-DF2."], "values": {"bulk_modulus_in_GPa": 165, "shear_modulus_in_GPa": 75, "Young's_modulus_in_GPa": 194}, "structure": {"cell": {"a": 4.303}, "sites": [["Ni", "4a", 0, 0, 0], ["O", "4b", 0.5, 0.5, 0.5]], "relaxed_in": "vdW-DF2", "starting_structure": "a measured one from the Crystallography Open Database"}, "notes_on_the_results": {"notes": ["Elastic constants in GPa (atoms relaxed under strains of about 1%, averaged over magnetic domains): C₁₁ = 280, C₁₂ = 107, C₄₄ = 67.6.", "A polycrystal, by Hill's mean: bulk modulus 165 GPa, shear modulus 74.5 GPa, Young's modulus 194 GPa, Poisson's ratio 0.30."]}, "run_times": {"this_calculation": ["The learned potential PET-OMat, finite-difference Hessian to precondition DFT's relaxation, 5 runs (4 atoms): 1 s each on 4 vCPUs (AMD EPYC), summing to 5 s.", "VASP, vdW-DF2 relaxation in a fixed cell for the elastic constants, 5 runs (4 atoms, 500 k-points, spin-polarised, 1 step): 42 to 79 s each on 16 vCPUs (AMD EPYC), summing to 5.0 min.", "Together these used 80 vCPU-minutes."]}}